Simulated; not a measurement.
{"formula": "Eu3Ag2", "space_group": "P4/mbm", "property": "optical response and colour of a metal", "method": {"name": "r²SCAN", "program": "dft", "known_error": "In our tests on 21 metals, its reflectance near 633 nm missed the measured one by 4 percentage points in the median, but by 19 to 28 in copper, TiN and AuAl₂, and in an earlier test by 38 in VN."}, "notes": ["The spectrum is that of independent particles, without local fields or spin–orbit coupling. The free electrons' damping isn't calculated, but taken as 0.1 eV. The transitions between bands are smeared by 0.1 eV, and their lifetimes, which would smooth peaks and dips, are left out.", "A reflectance is a flat surface's at normal incidence, and the colour is that of its mirror reflection in daylight. They and ε are means over polarisations. The film is free-standing and has that mean ε, and the sunlight is AM1.5G. The sphere is far smaller than the wavelength, and a value for a range is a mean over photon energy.", "r²SCAN puts the filled d bands of Ag too high, so any transitions from them begin too low, in a true metal by some tenths of an eV. These are the figures of the magnetic order that is given, and can change much with that order. The plasma energy and colour can be far off if the moments are false. r²SCAN misplaces the f levels of Eu, so the transitions from or to them are unreliable.", "The lowest plasmon is taken as the first energy at which ε₁ rises through zero with an ε₂ under 2, or under 5 if that zero is sharp. The strongest peak of energy loss can lie far higher. Over 8 eV ε₁ often grazes zero, so the plasmon can be many eV wide, and another zero could have counted. Its energy hasn't been tested against measurement.", "The remaining notes are on the crystal's structure and ground state.", "r²SCAN puts Eu's filled 4f levels too high, which narrows the gap of a compound of divalent Eu or closes it, and its volume can be 5% too small.", "r²SCAN can choose the wrong magnetic order in a metal."], "caution": "The crystal's structure or ground state is in some doubt; see the notes after the results.", "values": {"unscreened_plasma_energy_of_free_electrons_eV": 2.55, "least_unscreened_plasma_energy_over_polarisations_eV": 2.32, "polarisation_of_plasmon_and_onset": "along c", "lowest_plasmon_eV": 8.85, "interband_onset_eV": null, "reflectance_percent": {"450 nm": 53, "550 nm": 57, "633 nm": 58, "650 nm": 59}, "permittivity_at_633_nm": {"ε1": -6.2, "ε2": 11}, "interband_ε2": {"0.5 eV": 60, "0.75 eV": 49, "1 eV": 31, "1.25 eV": 24, "1.5 eV": 19, "2 eV": 11, "3 eV": 4.9, "5 eV": 3.3}, "plasmonic_quality_−ε1/ε2_at_633_nm": 0.55, "colour_CIELAB": {"L*": 80, "a*": 0, "b*": 4, "C*": 4}, "sunlight_absorbed_by_an_opaque_piece_percent": 39, "daylight_through_a_10_nm_film_percent": 40, "width_of_hyperbolic_range_eV": 0.0, "absorption_of_a_small_sphere_in_water_um2_per_um3": {"400 to 700 nm": 35, "700 to 1350 nm": 6.6}, "mean_interband_ε2_from_800_to_2500_nm": 36}, "structure": {"cell": {"a": 8.396, "c": 4.357}, "sites": [["Eu", "2a", 0, 0, 0], ["Eu", "4h", 0.1662, 0.6662, 0.5], ["Ag", "4g", 0.377, 0.877, 0]], "relaxed_in": "r²SCAN", "starting_structure": "a measured one from the Crystallography Open Database"}, "ground_state": {"method": "r²SCAN", "program": "dft", "energy_above_hull_meV_per_atom": 2, "magnetic_order": "ferromagnetic"}, "notes_on_the_results": {"notes": ["The free electrons' plasma energy is 2.55 eV (2.3 across c and 3.0 along c). The plasmon is given for light polarised along c, where the crystal conducts best. That polarisation's ε₁ first rises through zero at 3.53 eV, but with an ε₂ of 4.0 that is too damped to count as a plasmon. With such a loss a zero counts only if its width is under a fifth of its energy, and this one's width is 2.75 eV. The lowest zero that is sharp, or has little loss, is the plasmon at 8.85 eV.", "For light polarised along c, the ε₂ of the transitions between bands is already over 1 at 0.3 eV, the lowest energy that is looked at, so no onset is given. A clear window, in which it stays under 1 just above the plasmon, is looked for only where the plasmon lies under 5 eV.", "At 633 nm, depending on the polarisation, it reflects 60% across c and 55% along c, a contrast of 6 points by the unrounded values.", "Between 0.5 and 5 eV, a small sphere of it in water absorbs with its most prominent peak at 3.56 eV, where its cross-section for each volume is 90 μm² per μm³ and ε is −2.5 + 3.1i for the polarisation that absorbs most. The sphere's plasmon needs ε₁ near −3.5 and a small ε₂.", "From 5.60 eV to 6.03 eV, ε₁ is negative for one polarisation and positive for another, and that is the widest of several such stretches. But to count as hyperbolic it has to be larger in size than ε₂ in both, and no such range is 0.05 eV wide. Within that stretch it comes nearest at 5.84 eV, where ε is 0.14 + 3.3i across c and −0.14 + 3.4i along c.", "The remaining notes are on the crystal's structure and ground state.", "Learned potentials relaxed some other structures of this formula and put them higher, and DFT didn't calculate them, so one may still be lower."]}, "run_times": {"this_property": ["r²SCAN single point with independent-particle optics (10 atoms, 300 k-points, 155 empty bands, spin-polarised): 40 min on 16 vCPUs (AMD EPYC)."]}}